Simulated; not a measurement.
{"formula": "NbCoRhIn", "space_group": "F-43m", "property": "magnetocrystalline anisotropy and orbital moments", "method": {"name": "r²SCAN with spin–orbit coupling, by second variation with a local stand-in for r²SCAN's exchange–correlation kernel in the spins' response", "program": "dft", "known_error": "We haven't tested its orbital moments against measurements."}, "notes": ["Orbital moments are means over a site's atoms, within atomic spheres, in second variation, and positive where parallel to the atom's spin.", "The finest k-mesh has 729 points, with 47 empty bands and a smearing of 0.1 eV.", "The remaining notes are on the crystal's structure and ground state.", "r²SCAN can give a metal moments that are too large, or that the real one lacks, and can choose the wrong order."], "values": {"anisotropy_constant_MJ_per_m3": null, "spin_magnetisation_T": 0.37, "orbital_moments_μB": {"spins along a": {"Co": 0.053, "Rh": 0.007}}}, "structure": {"cell": {"a": 6.295}, "sites": [["Nb", "4a", 0, 0, 0], ["Co", "4c", 0.25, 0.25, 0.25], ["Rh", "4d", 0.75, 0.75, 0.75], ["In", "4b", 0.5, 0.5, 0.5]], "relaxed_in": "r²SCAN", "starting_structure": "a calculated one from the Open Quantum Materials Database"}, "ground_state": {"method": "r²SCAN", "program": "dft", "energy_above_hull_meV_per_atom": 0, "magnetic_order": "ferromagnetic"}, "notes_on_the_results": {"notes": ["Spin–orbit coupling is added to the collinear state by second variation. In r²SCAN the spin moments within atomic spheres are Nb 0.09, Co 1.72, Rh 0.26 μB.", "The crystal and its order are cubic, so to second order in the coupling no direction is favoured. The fourth-order constant that is left isn't calculated. In a metal it is usually some hundredths of a MJ/m³, but can be much more where an atom has a large orbital moment."]}, "run_times": {"this_property": ["r²SCAN single point with force-theorem magnetic anisotropy (4 atoms, 9×9×9 k-mesh, spin-polarised): 34 s on 4 vCPUs (Intel Xeon)."]}}